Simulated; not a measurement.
{"formula": "YSi", "space_group": "Cmcm", "property": "relaxed structure and ground state", "method": {"name": "LDA", "program": "dft", "in_general": "The crystal is relaxed with density functional theory in a plane-wave PAW code, using LDA, the local density approximation, with spin. DFT starts from a learned potential's guess (PET-MAD or PET-OMat) where that lies near the starting structure, and from the starting structure too where the guess goes far. A few collinear magnetic orders are tried wherever a moment survives, and the relaxation keeps the starting symmetry unless such an order lowers it. All this is at 0 K, for perfectly ordered crystals, without zero-point energy, spin–orbit coupling, a Hubbard U or long-range dispersion forces.", "caveats": ["Its PAW files were made for PBE, and in tests two programs' LDA formation energies typically differed by 0.01 eV per atom, and by 0.02 in oxides."]}, "structure": {"cell": {"a": 4.202, "b": 10.373, "c": 3.778}, "sites": [["Y", "4c", 0, 0.1404, 0.25], ["Si", "4c", 0, 0.4237, 0.25]], "relaxed_in": "LDA", "starting_structure": "a calculated one from the Materials Project", "before_relaxation": {"space_group": "Cmcm", "cell": {"a": 4.287, "b": 10.568, "c": 3.834}, "sites": [["Y", "4c", 0, 0.1406, 0.25], ["Si", "4c", 0, 0.4245, 0.25]]}}, "values": {"volume_Å3_per_atom": 20.58, "density_g_per_cm3": 4.72, "formation_energy_eV_per_atom": -0.939, "band_gap_eV": 0.0, "magnetic_order": "none"}, "notes_on_the_results": {"notes": ["Relaxed YSi: space group Cmcm, 4 atoms in the primitive cell, 20.58 Å³ per atom, 4.72 g/cm³", "Neighbours: Y has 7 Si (4 at 2.90, 1 at 2.94 and 2 at 3.08 Å) and 6 Y (2 at 3.47 and 4 at 3.63 Å). Si has 2 Si at 2.46 Å (100° apart) and 7 Y (4 at 2.90, 1 at 2.94 and 2 at 3.08 Å).", "Formation energy: −0.939 eV per atom, from hcp Y (space group P6_3/mmc) and Si (space group Fd-3m).", "Magnetism: no moments. No lower state came from starting with parallel spins.", "Band gap (LDA): none, so it is a metal. The density of states at the Fermi level, averaged over about 0.1 eV, is 0.53 per eV per atom."]}, "run_times": {"this_calculation": ["LDA single point, 4 runs (4 atoms): from 3 s (120 k-points, spin-polarised) to 4 s (400 k-points, spin-polarised, light settings) on 4 vCPUs (AMD EPYC), summing to 13 s.", "LDA relaxation (4 atoms, 448 k-points, 5 steps): 5 s on 4 vCPUs (AMD EPYC).", "LDA relaxation (4 atoms, 2,688 k-points, 4 steps): 8 s on 16 vCPUs (Intel Xeon).", "LDA single point with band energies (4 atoms, 576 k-points, bands at 415 k-points): 7 s on 4 vCPUs (Intel Xeon).", "Together these used 3.8 vCPU-minutes."]}}